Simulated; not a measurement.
{"title": "The residual resistivity of Cu (fcc) with In on sites of Cu, 5.8 for each 100 of all its sites", "composition, at.%": {"Cu": 94.2, "In": 5.8}, "the perfect crystal": "Cu (fcc), Fm-3m (225)", "series": ["The residual resistivity of Cu (fcc) with In on sites of Cu", "The residual resistivity of Cu (fcc) with defects, about 6 for each 100 of all the crystal's sites", "The residual resistivity of metals with In on sites of the host, about 6 for each 100 of all the crystal's sites"], "method": "The Kubo–Greenwood formula, summed by our own script on the levels and velocities of plane-wave PAW DFT in VASP 6.6.1, in r²SCAN, PBEsol and LDA, all on structures that PBEsol relaxed at 400 eV on 2×2×2 k-points. Each method has one self-consistent run on each cell, on 8 other inequivalent k-points, at 400 eV, with a Gaussian smearing of 0.1 eV and the PBE PAW datasets Cu and In. The runs have no spin, and no moments were tried. A periodic cell conducts perfectly by itself, so each one's conductivity, as a mean over directions, was summed with an added scattering rate η of 0.1 to 0.5 eV (a Lorentzian's half width), and fitted to 1/(ρ + aη) + cη. The result is the cells' mean ρ, and the extrapolation is our own. The atoms are at rest, so it leaves out phonons, as well as grain boundaries, surfaces, spin–orbit coupling and localisation beyond the cell.", "structures found by": "Three supercells of different shapes each had 208 Cu sites. In each, 12 random Cu atoms were replaced by In. Each cell was shaken and relaxed on the learned potential PET-MAD, and PBEsol then relaxed its atoms and its cell. The disorder is frozen in, and wasn't annealed. We didn't calculate whether the crystal would hold so much, or would hold it in this form, so a real film may instead have other defects, clusters or a second phase.", "our tests": "We compared about 680 of our results with about 3 defects for each 100 sites, in PBEsol, with the dilute limit by another method and program, which they needn't match exactly. In hosts with ample carriers, about 530 defects with no spin gave a median of 0.99 times that limit, with four fifths between 0.78 and 1.22 times, and all between 0.3 and 2.5. Another 70 weak scatterers, whose limit is under 5 µΩ·cm, gave 0.8 to 2.3 times, and 34 that were run with spin 0.2 to 1.9. In semimetals and other hosts with few carriers, 46 gave 0.1 to 3.3 times. That leaves out the cases that we call unresolved and ten whose guests lay in another place, and no larger amount was compared. The functionals share these errors, so their spread is no bound on them.", "lab check": "This method narrowly passed its lab check on crystals. r²SCAN (or PBEsol, for three with moments) was off by a factor of 1.32 on average, where our limit for passing is 1.35, against the measured residual resistivities of 21 crystals with 2 to 26% of vacancies or solutes. It gave 0.6 to 1.3 times the measured value, but 3.5 times for one nitride whose perfect crystal is unstable. It put in the right order all ten pairs that differ only in amount, and whose measured values differ by over 20%. None had interstitials or exchanged atoms, and none was of NiAl, TiN, Ru, Mo, Rh or Ir.", "results": {"r²SCAN": {"the residual resistivity, in µΩ·cm": 3.9, "the same from each cell alone, µΩ·cm": [3.9, 3.6, 4.0], "the same from η of 0.2 to 0.6 eV, µΩ·cm": 4.3, "the same for the perfect crystal, which should give zero, µΩ·cm": 0.0, "states at the Fermi level, per eV and atom": 0.27, "the perfect crystal's states there": 0.29}, "PBEsol": {"the residual resistivity, in µΩ·cm": 3.7, "the same from each cell alone, µΩ·cm": [3.8, 3.5, 3.9], "the same from η of 0.2 to 0.6 eV, µΩ·cm": 4.1, "the same for the perfect crystal, which should give zero, µΩ·cm": 0.0, "states at the Fermi level, per eV and atom": 0.29, "the perfect crystal's states there": 0.31}, "LDA": {"the residual resistivity, in µΩ·cm": 3.7, "the same from each cell alone, µΩ·cm": [3.8, 3.5, 3.9], "the same from η of 0.2 to 0.6 eV, µΩ·cm": 4.1, "the same for the perfect crystal, which should give zero, µΩ·cm": 0.0, "states at the Fermi level, per eV and atom": 0.28, "the perfect crystal's states there": 0.31}}, "the methods' range, as % of their mean": 5, "the resistivity over the number of defects for each 100 of all the sites, µΩ·cm": {"r²SCAN": 0.68, "PBEsol": 0.64, "LDA": 0.64}, "each element's rough share of the states at the Fermi level within the atoms' spheres, in r²SCAN, %": {"Cu": 93, "In": 7}, "the relaxed cells, in PBEsol": {"density, g/cm³": 9.32, "the perfect crystal's density, g/cm³": 9.37, "swelling over the perfect crystal with as many sites, % by volume (unsure by 0.5 points or more)": 5.2, "the largest principal strain of any cell against the perfect crystal, at equal volumes, % (unsure by up to 2 points)": 0.3, "rms move of the atoms from their sites, Å": 0.1, "shortest and typical distance from an atom of the first element to the nearest of the second, Å": {"In–In": [2.82, 3.31], "In–Cu": [2.52, 2.58], "Cu–Cu": [2.41, 2.48]}}, "the first cell": {"vectors, Å": [[3.63, -9.016, 9.056], [3.614, -7.218, -10.866], [12.703, 5.422, 0.013]], "atoms, Å": [["Cu", 16.31, -3.61, -9.03], ["Cu", 16.31, -5.42, -7.25], ["Cu", 16.33, -7.2, -5.47], ["Cu", 14.6, -10.84, -3.61], ["Cu", 16.36, -8.94, -3.69], ["Cu", 18.15, -7.2, -3.66], ["Cu", 14.52, -12.71, -1.83], ["Cu", 18.2, -8.94, -1.82], ["Cu", 10.94, -5.42, -9.07], ["Cu", 12.73, -3.68, -9.01], ["Cu", 14.57, -1.83, -8.96], ["Cu", 8.96, -8.97, -7.36], ["Cu", 10.94, -7.23, -7.3], ["Cu", 12.73, -5.45, -7.24], ["Cu", 14.5, -3.65, -7.24], ["Cu", 9.0, -10.84, -5.39], ["Cu", 10.87, -8.99, -5.35], ["Cu", 12.71, -7.22, -5.42], ["Cu", 14.51, -5.44, -5.44], ["Cu", 16.27, -3.65, -5.48], ["Cu", 9.01, -12.68, -3.64], ["Cu", 10.78, -10.84, -3.53], ["Cu", 12.7, -8.93, -3.56], ["Cu", 14.52, -7.19, -3.62], ["Cu", 16.29, -5.47, -3.64], ["Cu", 8.98, -14.47, -1.84], ["Cu", 10.83, -12.74, -1.89], ["Cu", 12.77, -10.84, -1.91], ["Cu", 14.5, -8.98, -1.88], ["Cu", 16.41, -7.2, -1.84], ["Cu", 14.53, -10.81, -0.01], ["Cu", 16.46, -8.99, 0.1], ["Cu", 18.19, -7.18, 0.05], ["Cu", 5.35, -7.22, -9.09], ["Cu", 7.19, -5.47, -9.15], ["Cu", 9.12, -3.66, -9.15], ["Cu", 5.41, -9.01, -7.26], ["Cu", 7.15, -7.17, -7.32], ["Cu", 9.16, -5.4, -7.34], ["Cu", 10.98, -3.67, -7.24], ["Cu", 12.72, -1.82, -7.23], ["Cu", 14.56, 0.01, -7.18], ["Cu", 5.43, -10.89, -5.54], ["Cu", 7.23, -9.08, -5.54], ["Cu", 10.97, -5.38, -5.44], ["Cu", 12.74, -3.64, -5.43], ["Cu", 14.5, -1.86, -5.46], ["Cu", 7.24, -10.91, -3.68], ["Cu", 8.99, -9.04, -3.58], ["Cu", 10.91, -7.13, -3.6], ["Cu", 12.73, -5.39, -3.63], ["Cu", 14.53, -3.64, -3.64], ["Cu", 7.22, -12.65, -1.84], ["Cu", 8.9, -10.85, -1.9], ["Cu", 10.84, -8.88, -1.91], ["Cu", 12.67, -7.13, -1.84], ["Cu", 14.52, -5.34, -1.85], ["Cu", 16.32, -3.64, -1.74], ["Cu", 7.18, -14.45, 0.0], ["Cu", 8.93, -12.7, -0.06], ["Cu", 12.68, -8.97, -0.09], ["Cu", 16.42, -5.34, 0.05], ["Cu", 14.64, -8.96, 1.9], ["Cu", 16.44, -7.14, 1.9], ["Cu", 3.58, -7.27, -7.23], ["Cu", 5.27, -5.5, -7.28], ["Cu", 5.39, -7.2, -5.48], ["Cu", 7.1, -5.45, -5.3], ["Cu", 9.12, -3.7, -5.34], ["Cu", 11.03, -1.84, -5.34], ["Cu", 12.71, 0.02, -5.45], ["Cu", 7.22, -7.14, -3.49], ["Cu", 9.06, -5.36, -3.52], ["Cu", 10.91, -3.65, -3.59], ["Cu", 12.69, -1.89, -3.57], ["Cu", 5.48, -10.88, -1.76], ["Cu", 7.27, -9.0, -1.74], ["Cu", 9.05, -7.17, -1.79], ["Cu", 10.88, -5.41, -1.78], ["Cu", 12.68, -3.65, -1.79], ["Cu", 14.5, -1.96, -1.77], ["Cu", 7.26, -10.81, 0.03], ["Cu", 8.99, -8.91, 0.02], ["Cu", 10.88, -7.2, 0.01], ["Cu", 12.65, -5.36, 0.04], ["Cu", 14.51, -3.65, 0.05], ["Cu", 7.25, -12.6, 1.83], ["Cu", 8.97, -10.74, 1.88], ["Cu", 10.83, -8.93, 1.87], ["Cu", 12.67, -7.2, 1.87], ["Cu", 14.53, -5.34, 1.91], ["Cu", 16.35, -3.61, 1.85], ["Cu", 12.73, -8.92, 3.72], ["Cu", 14.55, -7.16, 3.64], ["Cu", 16.36, -5.36, 3.65], ["Cu", 3.64, -5.42, -5.44], ["Cu", 5.31, -3.57, -5.33], ["Cu", 7.19, -1.74, -5.31], ["Cu", 3.61, -7.25, -3.61], ["Cu", 5.37, -5.41, -3.57], ["Cu", 7.22, -3.64, -3.63], ["Cu", 9.15, -1.81, -3.68], ["Cu", 10.93, 0.01, -3.64], ["Cu", 12.66, 1.9, -3.62], ["Cu", 5.43, -7.19, -1.73], ["Cu", 7.22, -5.36, -1.76], ["Cu", 9.12, -3.64, -1.77], ["Cu", 10.87, -1.84, -1.81], ["Cu", 12.56, -0.02, -1.79], ["Cu", 5.48, -9.02, 0.02], ["Cu", 7.23, -7.18, 0.0], ["Cu", 9.07, -5.42, 0.02], ["Cu", 10.88, -3.63, 0.02], ["Cu", 12.63, -1.89, 0.02], ["Cu", 5.49, -10.77, 1.83], ["Cu", 7.24, -8.96, 1.83], ["Cu", 9.05, -7.19, 1.81], ["Cu", 10.89, -5.43, 1.82], ["Cu", 12.69, -3.63, 1.84], ["Cu", 14.5, -1.89, 1.87], ["Cu", 7.23, -10.75, 3.65], ["Cu", 9.04, -8.95, 3.65], ["Cu", 10.89, -7.19, 3.64], ["Cu", 12.71, -5.41, 3.64], ["Cu", 14.5, -3.6, 3.66], ["Cu", 12.77, -7.2, 5.44], ["Cu", 14.52, -5.38, 5.42], ["Cu", 16.33, -3.59, 5.42], ["Cu", 5.49, -12.54, 3.62], ["Cu", 3.63, -3.52, -3.56], ["Cu", 5.36, -1.73, -3.62], ["Cu", 7.26, 0.11, -3.64], ["Cu", 3.7, -5.42, -1.77], ["Cu", 5.39, -3.6, -1.77], ["Cu", 9.19, 0.06, -1.82], ["Cu", 10.93, 1.84, -1.82], ["Cu", 12.68, 3.65, -1.82], ["Cu", 3.66, -7.3, 0.03], ["Cu", 5.41, -5.41, 0.03], ["Cu", 7.25, -3.64, 0.08], ["Cu", 9.16, -1.78, 0.05], ["Cu", 10.91, 0.01, 0.03], ["Cu", 12.67, 1.86, 0.02], ["Cu", 5.43, -7.23, 1.81], ["Cu", 7.23, -5.49, 1.77], ["Cu", 9.14, -3.62, 1.78], ["Cu", 10.91, -1.81, 1.84], ["Cu", 12.65, -0.01, 1.88], ["Cu", 5.44, -8.99, 3.62], ["Cu", 7.23, -7.2, 3.63], ["Cu", 9.1, -5.48, 3.59], ["Cu", 10.94, -3.62, 3.6], ["Cu", 12.7, -1.81, 3.64], ["Cu", 14.52, -0.02, 3.59], ["Cu", 5.44, -10.76, 5.43], ["Cu", 7.23, -8.97, 5.44], ["Cu", 9.05, -7.2, 5.44], ["Cu", 10.96, -5.49, 5.45], ["Cu", 12.71, -3.6, 5.43], ["Cu", 14.52, -1.78, 5.4], ["Cu", 10.93, -7.23, 7.25], ["Cu", 12.75, -5.46, 7.21], ["Cu", 14.56, -3.58, 7.17], ["Cu", 1.78, -3.46, -1.8], ["Cu", 3.61, -1.73, -1.8], ["Cu", 5.39, 0.08, -1.81], ["Cu", 3.6, -3.52, -0.02], ["Cu", 5.38, -1.74, 0.04], ["Cu", 7.3, 0.09, 0.03], ["Cu", 9.14, 1.81, 0.0], ["Cu", 10.95, 3.57, 0.01], ["Cu", 3.65, -5.45, 1.85], ["Cu", 5.32, -3.59, 1.71], ["Cu", 7.28, -1.71, 1.71], ["Cu", 9.13, 0.03, 1.8], ["Cu", 10.91, 1.8, 1.83], ["Cu", 3.61, -7.25, 3.61], ["Cu", 5.38, -5.5, 3.62], ["Cu", 9.13, -1.74, 3.58], ["Cu", 10.9, 0.01, 3.64], ["Cu", 5.4, -7.24, 5.43], ["Cu", 7.19, -5.5, 5.49], ["Cu", 10.95, -1.73, 5.44], ["Cu", 5.4, -9.02, 7.24], ["Cu", 7.2, -7.26, 7.25], ["Cu", 9.08, -5.53, 7.31], ["Cu", 1.76, -1.77, 0.01], ["Cu", 3.57, 0.0, -0.01], ["Cu", 5.44, 1.76, 0.0], ["Cu", 1.81, -3.56, 1.86], ["Cu", 3.56, -1.75, 1.79], ["Cu", 5.43, 0.03, 1.78], ["Cu", 3.63, -3.63, 3.58], ["Cu", 3.62, -5.45, 5.38], ["Cu", 3.61, -7.22, 7.2], ["Cu", 16.28, -3.6, 9.05], ["In", 16.39, -10.8, -1.79], ["In", 9.03, -7.17, -5.44], ["In", 10.77, -10.76, -0.18], ["In", 14.56, -7.17, 0.02], ["In", 12.82, -10.75, 1.93], ["In", 7.13, -3.76, -7.16], ["In", 5.45, -9.06, -3.63], ["In", 14.49, 0.02, -3.56], ["In", 14.49, -0.02, 0.02], ["In", 7.28, -1.77, -1.8], ["In", 7.15, -3.59, 3.52], ["In", 9.13, -3.63, 5.54]]}, "run_times": ["relaxations with the learned potential PET-MAD, and not DFT, 4 runs (208 atoms): 35 to 55 s each on 4 vCPUs (AMD EPYC).", "PBEsol relaxation, in VASP, 4 runs (208 atoms): 762 to 1,248 s each on 32 vCPUs (AMD EPYC, Intel Xeon).", "r²SCAN single point with optical matrix elements, in VASP, 6 runs (208 atoms): 2,275 to 4,808 s each on 32 vCPUs (AMD EPYC, Intel Xeon).", "PBEsol single point with optical matrix elements, in VASP, 6 runs (208 atoms): 2,011 to 3,699 s each on 32 vCPUs (AMD EPYC, Intel Xeon).", "LDA single point with optical matrix elements, in VASP, 6 runs (208 atoms): 2,284 to 3,264 s each on 32 vCPUs (AMD EPYC, Intel Xeon)."]}